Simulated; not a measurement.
{"formula": "PtTeSe4", "space_group": "C2/m", "property": "point defect", "of": {"defect": "Sb on Te's site"}, "method": {"name": "HSE06 supercell at one k-point, with the atoms held where r²SCAN+rVV10 left them after a search in PBEsol, and corrected for its size", "program": "VASP 6.6.1, with our DFT code for the band gap and the permittivities, and pydefect 0.10.1 for the correction"}, "notes": ["Charges from +1 to −1 were calculated, in a supercell of 48 atoms whose images lie 10.1 Å apart. There, at one mean-value k-point, away from Γ, VASP relaxed eight defect structures with PBEsol, and then, with r²SCAN+rVV10, the best at each charge that the defect held. A relaxation stops, often at its first step in the second functional, once it is predicted to gain under 4 meV more in the first or 8 meV in the second, and that gain is counted. One that runs out of steps may have up to 50 meV left. The size correction (after Kumagai and Oba) uses a static permittivity of 13 to 63 by axis, from our DFT code's perturbation theory with r²SCAN. That functional gives this crystal a direct gap of only 0.40 eV, so the permittivity is a rough one, from a coarse k-mesh that avoids the points of high symmetry.", "Only the nearest neighbours are listed, so longer bonds may be left out.", "The remaining notes are on the crystal's structure and ground state.", "Without spin–orbit coupling, a narrow gap in r²SCAN+rVV10 of a compound of Sb, Te, Hg or Tl can be too wide as well as too narrow."], "caution": "Some of these results are doubtful; see the notes after them.", "structure": {"cell": {"a": 12.075, "b": 3.797, "c": 6.588, "beta": 101.02}, "sites": [["Pt", "2a", 0, 0, 0], ["Te", "2d", 0, 0.5, 0.5], ["Se", "4i", 0.1329, 0, 0.3474], ["Se", "4i", 0.3791, 0, 0.0923]], "relaxed_in": "r²SCAN+rVV10", "starting_structure": "a calculated one from the Open Quantum Materials Database"}, "values": {"host_band_gap_eV": 0.43, "stable_charges": [1, 0, -1], "transition_levels": [{"charges": "+1/0", "above_valence_band_eV": 0.23, "below_conduction_band_eV": 0.19}, {"charges": "0/-1", "above_valence_band_eV": 0.37, "below_conduction_band_eV": 0.06}]}, "ground_state": {"method": "r²SCAN+rVV10", "program": "our DFT code", "energy_above_hull_meV_per_atom": 63, "magnetic_order": "none"}, "notes_on_the_results": {"notes": ["VASP then ran HSE06 on three of the defect's structures and on the perfect cell, with the atoms held. Those are the states that were stable in r²SCAN or might become so, and the hybrid hasn't tested any other charge. The valence-band top is the perfect cell's highest level, moved by r²SCAN's step from its k-point to the true top, and the gap of 0.4 eV is HSE06's by our DFT code. These values leave out spin–orbit coupling, which widens the ground state's gap by 0.02 eV.", "As the Fermi level rises through the gap, the defect's charge goes from +1 to 0, then −1. (+1/0) lies 0.23 eV above the valence-band top and 0.19 eV below the conduction-band bottom. (0/−1) lies 0.37 eV above the valence-band top and 0.06 eV below the conduction-band bottom.", "Counting from the valence-band top, the study from r²SCAN+rVV10's energies, in the same gap, has (+1/0) at 0.10 eV; (0/−1) at 0.24 eV. Not all of that study's levels are settled.", "At a charge of −1, it has 6 Se at 2.80 to 2.84 Å, where Te had 6 Se at 2.80 Å. At a charge of 0, with one unpaired electron and 71% of the atoms' spin on six Se and one Sb, it has 6 Se at 2.77 Å, where Te had 6 Se at 2.80 Å. At a charge of +1, it has 6 Se at 2.71 Å, where Te had 6 Se at 2.80 Å.", "This method has missed carriers that trap themselves on low-spin Co in its oxides, so it may miss one on Pt here, and a level near a band edge may in truth be deeper. Not every starting structure settled in the search for a distortion that traps a hole at a charge of −1, so a lower state at a charge of 0 may have been missed.", "The charge 0 is stable by only 0.07 eV, which is within this method's error, so it may not be stable at all. The level (0/−1) lies so near the conduction-band bottom that the charge −1 may not be stable.", "The remaining notes are on the crystal's structure and ground state.", "The crystal's relaxation began in space group P-1 with 6 atoms in the primitive cell, and ended within 0.03 Å of the higher symmetry of space group C2/m."], "on_the_method": {"known_error": "Twenty donors' levels were 0.13 eV from measured ones on average, but the eight deeper than 0.1 eV were 0.3 off and the worst 1.2."}}, "run_times": {"this_property": ["Our DFT code, r²SCAN single point, 2 runs (6 atoms): 6 s (72 k-points) and 15 s (288 k-points) on 4 vCPUs (AMD EPYC).", "Our DFT code, r²SCAN single point with band energies (6 atoms, 160 k-points, bands at 390 k-points): 10 s on 16 vCPUs (AMD EPYC).", "Our DFT code, r²SCAN single point with band energies, 2 runs (6 atoms, 160 k-points): 14 s (bands at 91 k-points) and 14 s (bands at 90 k-points) on 4 vCPUs (AMD EPYC).", "Our DFT code, HSE06 single point with band energies, 3 runs (6 atoms, 112 k-points): from 3.0 min (bands at 9 k-points) to 4.0 min (bands at 14 k-points) on 16 vCPUs (AMD EPYC), summing to 10 min.", "Our DFT code, HSE06 single point (6 atoms, 112 k-points): 87 s on 16 vCPUs (AMD EPYC).", "Our DFT code, r²SCAN single point with band energies (6 atoms, 128 k-points, bands at 4 k-points): 10 s on 4 vCPUs (AMD EPYC).", "Our DFT code, r²SCAN DFPT permittivity and Born charges with their ground state (6 atoms, 72 k-points): 91 s on 16 vCPUs (AMD EPYC).", "Our DFT code, r²SCAN DFPT Γ-point phonons with their ground state (6 atoms, 72 k-points): 4.5 min on 16 vCPUs (AMD EPYC).", "pydefect, finite-size charge corrections, 10 runs: 2 to 4 s each on 4 vCPUs, summing to 26 s.", "Its runs, timed or not, include those on the perfect crystal, and the semilocal search for the defect's structures."]}}